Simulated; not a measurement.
{"formula": "Zn4TlP3", "space_group": "R-3m", "property": "band gap", "method": {"name": "HSE06, without phonons or spin–orbit coupling, but for the values that name the coupling", "program": "dft", "known_error": "In our tests HSE06 closed several narrow gaps, of up to 0.3 eV, and an optical one of 0.75 eV. A zero can also be false where the real crystal has a lower symmetry."}, "values": {"band_gap_eV": 0.0, "band_gap_with_spin_orbit_eV": 0.0}, "structure": {"cell": {"a": 4.002, "c": 34.676}, "sites": [["Zn", "6c", 0, 0, 0.1961], ["Zn", "6c", 0, 0, 0.4124], ["Tl", "3a", 0, 0, 0], ["P", "3b", 0, 0, 0.5], ["P", "6c", 0, 0, 0.2643]], "relaxed_in": "r²SCAN", "starting_structure": "a calculated one, made by putting other elements into a structure from the Materials Project or the Crystallography Open Database and relaxing it with the learned potential PET-OMat"}, "ground_state": {"method": "r²SCAN", "program": "dft", "energy_above_hull_meV_per_atom": 37, "band_gap_eV": 0.0, "band_gap_with_spin_orbit_eV": 0.0, "magnetic_order": "none"}, "notes_on_the_results": {"notes": ["The valence and conduction bands overlap, by at least 0.11 eV.", "When HSE06 is made self-consistent with spin–orbit coupling, any gap is still under 0.05 eV."]}, "run_times": {"this_property": ["HSE06 single point with band energies (8 atoms, 98 k-points, bands at 2 k-points): 35 s on 16 vCPUs (Intel Xeon).", "HSE06+SOC single point with band energies (8 atoms, 98 k-points, bands at 1 k-point): 3.4 min on 16 vCPUs (Intel Xeon).", "Together these used 64 vCPU-minutes."]}}